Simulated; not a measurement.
{"formula": "Ba2BiAmO6", "space_group": "C2/m", "property": "Bader charges", "method": {"name": "r²SCAN, with Bader's analysis of the density", "program": "our DFT code", "known_error": "In our tests on over 100 crystals, our DFT code's and VASP's mean charges of an element differed by 0.01 e in the median, and by about 0.3 e at most, in perchlorates, where our DFT code's match a calculation with all the electrons."}, "notes": ["A Bader charge is not an oxidation state: in a salt it's usually smaller, and in an alloy it also counts how the atoms share the space.", "Our own script averages the atoms' charges, and gives any maximum of the density on a bond between two like atoms of a non-metal or metalloid to those atoms.", "The values leave out spin–orbit coupling.", "The remaining notes are on the crystal's structure and ground state.", "Nearly all the compounds of Am from which the hull is built are copies of like elements' compounds, so a missing competing phase is likelier than usual.", "A partly filled 5f shell has several states in r²SCAN, and a calculation can end in one that is up to 0.1 eV per atom above the lowest, with another gap and another ranking of the magnetic orders. An order of the 5f electrons can distort a crystal far more here than it really does: in our tests it strained a cubic one by 3.5%. In our tests against measurement, r²SCAN bound trivalent americium too weakly, by about 0.8 eV for each Am atom, and tetravalent by 0.4. So it can make americium divalent where it really isn't.", "The ground state's moments on americium are the spins alone, without the orbital moments that spin–orbit coupling brings. In trivalent americium, the usual kind, the orbital moment cancels the spin, so americium may really have no moment.", "r²SCAN puts the filled 5f levels of americium too high and the empty ones too low, so the real gap may be much wider than r²SCAN's, as it was by 1.5 to 2 eV in our tests of three dioxides.", "r²SCAN can choose the wrong magnetic order, or give one to a crystal that really has none."], "structure": {"cell": {"a": 10.697, "b": 6.17, "c": 6.234, "beta": 125.48}, "sites": [["Ba", "4i", 0.2498, 0, 0.7423], ["Bi", "2a", 0, 0, 0], ["Am", "2d", 0, 0.5, 0.5], ["O", "4i", 0.2593, 0, 0.1848], ["O", "8j", 0.0418, 0.2573, 0.3011]], "relaxed_in": "r²SCAN", "starting_structure": "a guess, made by putting other elements into another crystal's structure, with its cell estimated from like compounds, by learned potentials and a fit to DFT's volumes"}, "values": {"mean_charges_e": {"Ba": 1.59, "Bi": 2.01, "Am": 2.35, "O": -1.26}, "mean_basin_volumes_Å3": {"Ba": 24.1, "Bi": 16.2, "Am": 14.5, "O": 14.8}}, "ground_state": {"method": "r²SCAN", "program": "our DFT code", "energy_above_hull_meV_per_atom": 0, "magnetic_order": "antiferromagnetic"}, "notes_on_the_results": {"notes": ["The remaining notes are on the crystal's structure and ground state.", "The crystal's relaxation began in space group R-3 with 10 atoms in the primitive cell, and didn't keep that symmetry."]}, "run_times": {"this_property": ["Our DFT code, r²SCAN single point with Bader charges (20 atoms, 108 k-points, spin-polarised): 66 s on 16 vCPUs (Intel Xeon)."]}}